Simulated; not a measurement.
{"formula": "CdZnTe2", "space_group": "P3m1", "property": "point defect", "of": {"defect": "Te vacancy", "site": ["Te", "1b", "1/3", "2/3", 0.8508]}, "method": {"name": "HSE06 supercell at one k-point, with the atoms held where r²SCAN+rVV10 left them after a search in PBEsol, and corrected for its size", "program": "VASP 6.6.1, with our DFT code for the band gap and the permittivities, and pydefect 0.10.1 for the correction", "known_error": "Seven anion vacancies' levels were 0.5 eV from measured ones on average."}, "notes": ["Charges from +2 to −4 were calculated, in a supercell of 48 atoms whose images lie 11.5 Å apart. There, at one mean-value k-point, away from Γ, VASP relaxed 22 defect structures with PBEsol, and then, with r²SCAN+rVV10, the best at each charge that the defect held. A relaxation stops, often at its first step in the second functional, once it is predicted to gain under 4 meV more in the first or 8 meV in the second, and that gain is counted. One that runs out of steps may have up to 50 meV left. The size correction (after Kumagai and Oba) uses a static permittivity of 10.1 to 10.5 by axis. Of two sites it is on the one that is lowest at a charge of +2, by 0.17 eV in PBEsol. Its other charges were started only there, and on another site its levels may differ.", "The remaining notes are on the crystal's structure and ground state.", "The gap in r²SCAN+rVV10 is typically 20 to 30% too narrow, by our tests.", "With spin–orbit coupling a gap in r²SCAN+rVV10 is usually too narrow, so it needn't be nearer the real one than the gap without."], "caution": "Some of these results are doubtful; see the notes after them.", "values": {"host_band_gap_eV": 1.69, "stable_charges": null, "transition_levels": [{"charges": "+2/0", "above_valence_band_eV": null, "below_conduction_band_eV": null}]}, "structure": {"cell": {"a": 4.434, "c": 7.355}, "sites": [["Cd", "1a", 0, 0, 0], ["Zn", "1b", "1/3", "2/3", 0.4924], ["Te", "1a", 0, 0, 0.3819], ["Te", "1b", "1/3", "2/3", 0.8508]], "relaxed_in": "r²SCAN+rVV10", "starting_structure": "a calculated one from the Alexandria database"}, "ground_state": {"method": "r²SCAN+rVV10", "program": "our DFT code", "energy_above_hull_meV_per_atom": 25, "magnetic_order": "none"}, "notes_on_the_results": {"notes": ["VASP then ran HSE06 on four of the defect's structures and on the perfect cell, with the atoms held. Those are the states that were stable in r²SCAN or might become so, and the hybrid hasn't tested any other charge. The valence-band top is the perfect cell's highest level, moved by r²SCAN's step from its k-point to the true top, and the gap of 1.7 eV is HSE06's by our DFT code. These values leave out spin–orbit coupling, which narrows the ground state's gap by 0.27 eV.", "As the Fermi level rises through the gap, the defect's charge seems to go from +2 to 0. (+2/0) isn't settled: at a charge of +1, not every starting structure settled in the search for a distortion that traps its electron. Whatever that state's energy, the charges +2 and 0 cross 0.42 eV above the valence-band top and 1.26 eV below the conduction-band bottom. The charge of 0 may not be stable at all, since the state at a charge of +1 may lie lower. No negative state was found to be stable in the gap (though the crossing (0/−2) lies only 0.05 eV inside the conduction band).", "Counting from the valence-band top, the study from r²SCAN+rVV10's energies, in the same gap, has (+2/0) unsettled at 0.21 eV; (0/−2) at 1.57 eV.", "At a charge of +2, its nearest Zn (at first 2.64 Å away) moves about 0.65 Å outwards, and its 3 nearest Cd (at first 2.79 Å away) move about 0.5 Å outwards. At a charge of 0, its nearest Zn (at first 2.64 Å away) moves about 0.7 Å outwards, and its 3 nearest Cd (at first 2.79 Å away) move about 0.75 Å inwards.", "Not every starting structure settled in the search for a distortion that traps an electron at a charge of +2, so a lower state at a charge of +1 may have been missed.", "The remaining notes are on the crystal's structure and ground state.", "Another structure of this formula, one from the Materials Project in space group I-42d, lies 22 meV per atom below the crystal."]}, "run_times": {"this_property": ["Our DFT code, r²SCAN single point, 2 runs (4 atoms): 3 s (75 k-points) and 6 s (375 k-points) on 4 vCPUs (AMD EPYC).", "Our DFT code, r²SCAN single point with band energies, 2 runs (4 atoms, 75 k-points): 4 s (bands at 7 k-points) and 7 s (bands at 68 k-points) on 4 vCPUs (AMD EPYC).", "Our DFT code, HSE06 single point (4 atoms, 144 k-points): 20 s on 16 vCPUs (AMD EPYC).", "Our DFT code, r²SCAN single point with band energies (4 atoms, 196 k-points, bands at 4 k-points): 6 s on 4 vCPUs (AMD EPYC).", "Our DFT code, r²SCAN DFPT Γ-point phonons, permittivity and Born charges with their ground state (4 atoms, 240 k-points, 756-point k-mesh for the density and further k-points of its own for the field's response): 38 s on 16 vCPUs (AMD EPYC).", "pydefect, finite-size charge corrections, 26 runs: 2 to 4 s each on 4 vCPUs (AMD EPYC), summing to 67 s.", "Its runs, timed or not, include those on the perfect crystal, and the semilocal search for the defect's structures."]}}